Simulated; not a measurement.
{"step": "SiH2Cl2* → SiHCl2* + H*", "covered_by": "Br*, 10 in the cell, or 6.5 a nm²", "face": "NbSi₂(10-12)", "about": "Part of a network of reactions for the thermal atomic layer deposition of NbSi2 on itself. The slab was cut from the crystal at rev-vdW-DF2's lattice (a = 4.810, c = 6.607 Å), and is 7.6 Å thick, with its lowest 52% of atoms held and Si outermost. In rev-vdW-DF2 it had the lowest surface energy, by only 1 to 3%, of 24 endings of 6 low-index faces that aren't polar, each in its smallest cell, at chemical potentials midway between those of the film's equilibria with its two neighbouring solids. In rev-vdW-DF2's tests of this slab with Cl, CO and an adatom, a finer k-mesh than the energies' moved an energy of adsorption by up to 0.006 eV (0.5%), a wider cell (where the site was the same) by 0.01 eV (1.0%), and more held layers by 0.03 eV (2.5%), where the percentages are of those energies' mean size.", "method": "Plane-wave PAW DFT in our DFT code. rev-vdW-DF2 made the structures and vibrations, from starts that learned potentials proposed, and r²SCAN+rVV10, optB88-vdW and RPBE are single points on those structures. optB88-vdW is close kin to rev-vdW-DF2, so their agreement shows little. RPBE has no dispersion, so it binds large fragments too weakly, to the slab and to each other. A star marks what is adsorbed. Energies are electronic, with no zero-point energy unless they say so. PET-MAD ran with D3 dispersion. The slab is Nb27Si60, with its lowest 45 atoms held, in a cell of 1.53 nm² by 25 Å, with a dipole correction. Its k-mesh is 2×2 shifted for structures and 3×3 shifted for energies, which are extrapolated from a Gaussian smearing of 0.2 eV. Each energy had a search for lower electronic states. rev-vdW-DF2's also tested for a magnet, and the other methods have spin only where it found one. In a bond or a structure the slab's atoms are marked (s) and the layer's (l), and z is from the slab's highest atom under the layer alone. Atoms count as bonded within 1.22 times the sum of their covalent radii plus 0.1 Å, and hollows of different stacking aren't told apart. Wavenumbers are with the slab held still, so by the reduced mass the stretch of a bond to one of its atoms is too low, by up to about half where that atom is much the lighter. The layer is held still too, so the stretch of a heavy atom's bond to one of its light atoms can be several times too low. The layer's copies are spectators, and whatever the equation names is added to them. Every structure has that same count, which stay whole on the slab but are arranged anew, and its energy is taken against the layer alone, as its own search arranged it, which needn't be the lowest way. What is added can squeeze the spectators into the rest of a small cell, which can cost more than on a wide face at this coverage. Only a metal atom that is added, bare or in a complex, may bond to spectators, and not if one of its ligands is their like. Any other bond to one counts as another species, and so as another step. Whether such a layer would form, or last at a process's temperature, isn't tested here. Each reactant and product is at its lowest found, in a cell of its own with the whole layer. But SiH2Cl2* was sought by landing the free molecule, so a lower form may lie behind a barrier. A path may pass through such a form, and the values still count from the given one.", "the_layer_alone_in_rev-vdW-DF2": {"copies_by_their_bonds": {"Br to 1 Nb and 1 Si": 6, "Br to 1 Si": 3, "Br to 1 Nb and 2 Si": 1}, "it_rebuilds_the_face": "It moves atoms of the slab by up to about 1.2 Å."}, "search": "The learned potential PET-MAD began 18 scans and 40 guesses with the bonds half made, tried tops in 64 further arrangements of the spectators, and refined the lowest. DFT tried 3 of its lowest paths, and a lower one may exist. Moves between sites, of the spectators too, are taken to be faster than the step.", "known_errors": ["Against 15 barriers of small molecules on Ru, Rh, Ir and NiAl, derived from measurements (three are those of functionals that match molecular beams, one of them RPBE), the mean absolute error was 0.41 eV (46% of the mean size) in rev-vdW-DF2, 0.50 (55%) in r²SCAN+rVV10, 0.35 (39%) in optB88-vdW and 0.16 (18%) in RPBE. On average rev-vdW-DF2 put the 7 from the gas 0.56 eV (77%) too low, the 5 splittings on the surface 0.29 eV (31%) too low and the 3 recombinations 0.28 eV (22%) too high. In rev-vdW-DF2, 29 differences between them of over 0.2 eV (0.87 on average) were 58% off, and 86% had the right sign. So rev-vdW-DF2 missed our pass mark (0.2 eV and 25%, with differences under 50% off and 85% right in sign). RPBE met it. Trends between faces are barely tested. No measured case had a halogen, a precursor or a large ligand, or was on Mo or a silicide.", "That check is of clean faces. Among spectators only two values were checked, water's binding among O on Ru and CO's barrier to burning among O on Rh (with 0.44 of a layer, against the measured 0.5), and the mean absolute error was 0.18 eV (20% of the mean size) in rev-vdW-DF2, 0.33 (37%) in r²SCAN+rVV10, 0.18 (21%) in optB88-vdW and 0.27 (30%) in RPBE. These are too few for a pass.", "A lower arrangement may exist. A fragment that is no step's reactant has seldom had such a start.", "Of 161 random states and tops on covered faces, a search twice as long from another seed found one lower by over 0.1 eV for 29 (18%), by 1.12 eV at most, and only a higher one for 25. It found one for 1 of the 2 that had none.", "In 14 random cases with no spin in the narrower cells, VASP's r²SCAN+rVV10 gave the saddles' heights over their two ends within 0.008 eV of this program's on average (1.0% of their mean size), and 0.04 eV at worst."], "outcome": "The top is a saddle that was converged on DFT's forces, with a negative curvature along its mode. DFT relaxations from its two sides gave the structures before and after it. Those could stop at 0.05 eV/Å, so either may be a shelf and no true minimum.", "top_above_the_reactants_eV": {"covered": {"rev-vdW-DF2": 1.08, "r²SCAN+rVV10": 1.31, "optB88-vdW": 1.34, "RPBE": 1.94, "range": "0.86 eV, 61% of their mean size (0.26 eV without RPBE)"}, "clean": {"rev-vdW-DF2": 0.02, "r²SCAN+rVV10": 0.03, "optB88-vdW": 0.04, "RPBE": 0.03}}, "top_above_the_free_molecule_eV": {"covered": {"rev-vdW-DF2": 0.74, "r²SCAN+rVV10": 0.95, "optB88-vdW": 0.88, "RPBE": 2.18, "range": "1.44 eV, 121% of their mean size (0.21 eV without RPBE)", "signs": "agree"}, "clean": {"rev-vdW-DF2": -0.92, "r²SCAN+rVV10": -0.9, "optB88-vdW": -0.75, "RPBE": 0.01}}, "top_above_the_products_eV": {"covered": {"rev-vdW-DF2": 0.69, "r²SCAN+rVV10": 0.89, "optB88-vdW": 0.82, "RPBE": 0.77, "range": "0.20 eV, 25% of their mean size (0.20 eV without RPBE)"}, "clean": {"rev-vdW-DF2": 0.43, "r²SCAN+rVV10": 0.55, "optB88-vdW": 0.53, "RPBE": 0.46}}, "reaction_energy_eV": {"covered": {"rev-vdW-DF2": 0.39, "r²SCAN+rVV10": 0.42, "optB88-vdW": 0.52, "RPBE": 1.18, "range": "0.79 eV, 126% of their mean size (0.13 eV without RPBE)", "signs": "agree"}, "clean": {"rev-vdW-DF2": -0.41, "r²SCAN+rVV10": -0.52, "optB88-vdW": -0.5, "RPBE": -0.42}}, "rise_of_the_top_from_the_clean_face_eV": {"rev-vdW-DF2": 1.66, "r²SCAN+rVV10": 1.85, "optB88-vdW": 1.64, "RPBE": 2.17, "range": "0.53 eV, 29% of their mean size (0.21 eV without RPBE)", "signs": "agree"}, "rates": {"about": "By transition-state theory, at kT/h over the highest in free energy of the top and the two sides, with no tunnelling, diffusion or count of equivalent paths. Where two fragments meet, a constant is per site, and is to be multiplied by both coverages. The adsorbate's atoms vibrate harmonically on a rigid slab, with imaginary modes and those under 50 cm⁻¹ raised to that, which understates the entropy of what is loosely bound. They leave out the layer's own vibrations and the entropy of its arrangements.", "°C": [200, 300, 400], "forward": {"rev-vdW-DF2_zero_point_change_to_the_top_eV": -0.1, "rev-vdW-DF2_prefactor_over_the_top_at_300_°C_per_s": "1.5e+11", "log10_rate_constant_per_s": {"rev-vdW-DF2": [0.7, 2.5, 3.8], "r²SCAN+rVV10": [-1.8, 0.5, 2.1], "optB88-vdW": [-2.1, 0.3, 1.9], "RPBE": [-8.5, -5.0, -2.6], "range": [9.2, 7.5, 6.4], "range_without_RPBE": [2.8, 2.2, 1.9]}}, "backward": {"rev-vdW-DF2_zero_point_change_to_the_top_eV": -0.08, "rev-vdW-DF2_prefactor_over_the_top_at_300_°C_per_s": "3.8e+12", "log10_rate_constant_per_s": {"rev-vdW-DF2": [6.0, 7.2, 8.1], "r²SCAN+rVV10": [3.9, 5.5, 6.6], "optB88-vdW": [4.6, 6.1, 7.1], "RPBE": [5.2, 6.5, 7.5], "range": [2.1, 1.7, 1.5], "range_without_RPBE": [2.1, 1.7, 1.5]}}, "from_the_gas": {"about": "Of an ideal gas that is trapped at every collision, and then either leaves or takes this step, on 15 sites a nm². It assumes a free way to where the path begins, which may be a ready hole in the layer, so the real chance may be orders of magnitude lower.", "collisions_per_site_and_s_at_10_Pa": [8000.0, 7300.0, 6700.0], "log10_chance_per_collision_if_the_way_in_is_free": {"rev-vdW-DF2": [-12.2, -10.7, -9.7], "r²SCAN+rVV10": [-14.3, -12.5, -11.2], "optB88-vdW": [-13.7, -12.0, -10.7], "RPBE": [-27.5, -23.4, -20.5], "range": [15.3, 12.7, 10.8], "range_without_RPBE": [2.1, 1.8, 1.5]}}}, "in_rev-vdW-DF2": {"apart": {"SiH2Cl2*": "it lies clear of the slab", "SiHCl2*": "Cl to 1 Nb; Si to 1 Si", "H*": "H to 1 Nb and 1 Si"}, "along_the_path": {"before": {"eV_against_the_top_on_the_structures_mesh": -0.04, "parting_Si2–H4_Å": 1.71, "bonded": "Si to 2 Nb and 1 Si; H to 1 Nb (×2); Cl to 1 Si"}, "top": {"eV_against_the_top_on_the_structures_mesh": 0.0, "parting_Si2–H4_Å": 2.16, "bonded": "Si to 2 Nb and 1 Si; H to 1 Nb (×2); Cl to 1 Si"}, "after": {"eV_against_the_top_on_the_structures_mesh": -0.01, "parting_Si2–H4_Å": 2.48, "bonded": "Si to 2 Nb and 2 Si; H to 1 Nb; H to 1 Nb and 1 Si; Cl to 1 Si"}}, "at_the_top": {"bonds_to_the_slab_Å": {"Si2–Nb(s)": [2.52, 2.87], "Si2–Si(s)": [2.63], "H3–Nb(s)": [1.96], "H4–Nb(s)": [1.81], "Cl5–Si(s)": [2.39]}, "own_bonds_Å": {"Cl1–Si2": 2.08, "Si2–H3": 1.62, "Si2–Cl5": 2.26}, "bader_charge_e": -0.77, "bader_charges_e": {"Cl1": -0.71, "Si2": 1.54, "H3": -0.6, "H4": -0.32, "Cl5": -0.69}, "work_function_eV": {"the_layer_alone": 4.99, "with_it": 5.28}, "wavenumbers_cm-1": "230i 82 91 116 161 174 221 257 335 470 508 520 1300 1492 1681", "to_the_nearest_spectators_Å": ["H4–Br(l) 2.65", "H3–Br(l) 2.70", "H4–Br(l) 2.95"], "structure_Å": "Cl1 0.00 0.00 2.72; Si2 -0.64 -0.45 0.79; H3 0.05 -1.91 0.81; H4 -1.09 1.55 0.10; Cl5 -2.75 -0.80 1.53; Nb(s) -0.76 0.68 -1.46; Nb(s) 0.65 -2.26 -1.02; Si(s) 1.60 0.09 -0.48; Si(s) -3.11 -0.37 -0.79; Br(l) -0.14 3.48 1.64; Br(l) -1.17 -4.01 1.98; Br(l) -3.43 3.31 0.41"}}, "notes": ["SiH2Cl2* is bound differently on the clean face (Si to 2 Nb and 1 Si; H to 1 Nb (×2)), so the two faces' values are of unlike states.", "In RPBE the reactant lies above the free molecule at this structure, so barriers and rates from that state mean little there."], "doubts": ["Some of these results are doubtful; see the notes after them."], "notes_on_the_results": {"doubts": ["SiH2Cl2*, with the layer, moves an atom of the slab by about 1.21 Å, so it doesn't simply lie on the face as that was cut.", "In rev-vdW-DF2 1 of 5 starts of SiH2Cl2* didn't stay as they were. The lowest of those became SiHCl2* + H*, 0.89 eV above the given state, which may be short-lived.", "In rev-vdW-DF2 1 of 3 starts of SiH2Cl2* on the clean face didn't stay as they were. The lowest of those became SiHCl2* + H*, 0.22 eV above the given state, which may be short-lived.", "SiHCl2*, with the layer, moves an atom of the slab by about 1.23 Å, so it doesn't simply lie on the face as that was cut.", "H*, with the layer, moves an atom of the slab by about 1.17 Å, so it doesn't simply lie on the face as that was cut.", "The top, with the layer, moves an atom of the slab by about 1.21 Å, so it doesn't simply lie on the face as that was cut."]}, "run_times": ["a search for a fragment's layers with the learned potential PET-MAD (109 atoms): 3,248 s on 16 vCPUs (AMD EPYC).", "anneals by molecular dynamics, and relaxations with a learned potential, and not DFT (97 atoms): 101 s on one shared H100.", "relaxations with a learned potential, and not DFT (97 atoms): 2 s on one shared H100.", "rev-vdW-DF2 relaxation of a slab in our DFT code, 5 runs (97 atoms): 84 to 143 s each on 16 vCPUs (AMD EPYC).", "rev-vdW-DF2 single point on a slab in our DFT code, with a search for lower electronic states, 3 runs (97 to 102 atoms): 35 to 302 s each on 16 vCPUs (AMD EPYC).", "a search for a fragment's poses with the learned potential PET-MAD (92 atoms): 770 s on 16 vCPUs (AMD EPYC).", "a search for a step's saddles with the learned potential PET-MAD, 2 runs (92 to 102 atoms): 574 to 817 s each on 16 vCPUs (AMD EPYC).", "a search for a fragment's poses among spectators with the learned potential PET-MAD (102 atoms): 1,276 s on 16 vCPUs (AMD EPYC).", "rev-vdW-DF2 search for a saddle and its ends in our DFT code, with the learned potential PET-MAD choosing the steps (102 atoms): 936 s on 16 vCPUs (Intel Xeon).", "r²SCAN+rVV10 single point on a slab in our DFT code, with a search for lower electronic states, 2 runs (97 to 102 atoms): 182 to 326 s each on 16 vCPUs (AMD EPYC, Intel Xeon).", "optB88-vdW single point on a slab in our DFT code, with a search for lower electronic states, 2 runs (97 to 102 atoms): 50 to 139 s each on 16 vCPUs (AMD EPYC, Intel Xeon).", "RPBE single point on a slab in our DFT code, with a search for lower electronic states, 2 runs (97 to 102 atoms): 42 to 53 s each on 16 vCPUs (AMD EPYC, Intel Xeon).", "rev-vdW-DF2 force constants of an adsorbate by finite differences in our DFT code (102 atoms): 1,129 s on 16 vCPUs (Intel Xeon)."]}